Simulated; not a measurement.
{"material": "amorphous SiO₂/largely crystalline HfO₂ with an oxide layer of 50% Sc and 50% W", "family": "dipole layers between amorphous silica and largely crystalline hafnia", "design": {"dopant": "W", "codopant": "Sc", "share": 50}, "added_cations_1e14_per_cm2": {"Sc": 3.63, "W": 3.63}, "method": "Learned potentials made this structure. NEP89 quenched the two films, and PET-MAD relaxed them, and then, with every mass set to 25 u, melted the middle of the stack at 5000 K, held it at 3200 K for 4.5 ps, cooled it to 1400 K in 9 ps and then to 100 K, and relaxed it. r²SCAN at 500 eV (PAW, Γ point, dipole correction) then relaxed it for up to 12 steps, towards 0.12 eV/Å. Atoms tagged 0 stayed where the potentials put them, and those tagged 2 moved as one body. The undoped stacks' and crystalline oxides' values were calculated beforehand in the DFT code, with the same PAW files. A threshold shift is the vacuum step of a blank, which is the same stack with a layer of HfO₂, less this stack's.", "check_against_measurements": "This method missed its check: for six elements, differences between mean shifts were 0.32 V off, where 0.25 was allowed and predicting no change gives 0.44. That supports a large change's direction, and not its size. The other quantities are unchecked. Measured with Sc alone, in other stacks: −0.05 V for a whole film of its oxide, with fixed charge taken out (Adachi et al., ECS Transactions 11(4), 157, 2007). No measured shift was compared for W.", "limits": "There is no silicon channel, gate metal or fixed charge, and the layer was put at the interface by hand. The potentials have no explicit long-range electrostatics. PET-MAD's energies favour large dipoles more than r²SCAN's do, so it probably exaggerates differences between layers. The slab's free faces can set its gap. The melt's height is fixed by an assumed volume for each oxide, which the added thickness mostly repeats.", "note": "This is one small glass. Its step scatters from glass to glass by 0.6 to 1.2 V, depending on the layer, so only the mean of many is a prediction. A state's shares are as the DFT code divides it among the atoms, and another division would give other shares.", "zero_of_the_shifts": "The blank only adds HfO₂ to HfO₂, which should shift nothing, yet its vacuum step lies 0.26 ± 0.05 V from that of the stack with no layer, for an unknown cause. So the zero of these shifts is unsure by about that much, and those from the blank were mostly more negative than the measured ones. This layer's mean shift is negative from the blank and positive from the stack with no layer, so the calculation doesn't show which way it moves a threshold.", "threshold_shift_of_all_cells_V": {"mean": -0.121, "standard_error": 0.074, "cells": 128, "mean_from_the_stack_with_no_layer": 0.144}, "r2SCAN": {"vacuum_step_hafnia_less_silica_eV": -1.075, "slab_gap_eV": 3.167, "highest_filled_state_shares": {"O": 0.96, "Si": 0.0, "Hf": 0.04, "W": 0.0, "Sc": 0.0}, "lowest_empty_state_shares": {"O": 0.37, "Si": 0.01, "Hf": 0.02, "W": 0.57, "Sc": 0.02}, "threshold_shift_V": 0.527, "largest_force_left_eV_per_angstrom": 0.074, "dopants": {"Sc": {"effective_coordination_number": 4.3, "oxygen_bond_angstrom": 2.029, "share_of_its_oxygens_on_Si": 0.5, "share_of_its_oxygens_on_Hf": 0.31}, "W": {"effective_coordination_number": 4.29, "oxygen_bond_angstrom": 1.833, "share_of_its_oxygens_on_Si": 0.16, "share_of_its_oxygens_on_Hf": 0.47}}, "Si_O_Si_bridges": 42, "oxygens_on_one_Si": 12, "O_O_bonds": 0}, "structure_from_the_learned_potentials": {"cell_angstrom": [10.5, 10.5, 30.0], "elements": "O O Si Si O O O O O Si O O O Si Si Si O O Si O Si O O Si O Si O Si O O O O O O O Si Si O Si O Si Si Si O O O Si Si O Si O O O O Si O O Si O O O O O O Si O O O O O Si O Hf O O O O Hf Hf Hf O O O O O Hf O Hf O Hf O O O O Hf Hf O O Hf O O O Hf Hf Hf O O O O Hf O O Hf O O Hf Hf O O O O O O O O Hf O Hf O O O O Hf O O O Hf Hf O Hf O O Hf O O O O W O O O O O O W Sc O Sc O W O Sc O O O W O Sc O O", "tags": "01011100010100111110101100111011011000000010000101000001101110110101001122121222111121212111222212121112122211222112112212211112111212212221121211111111111111111111111111", "positions_angstrom": [[4.548, 9.423, 6.445], [9.912, 3.589, 9.416], [1.286, 8.733, 9.054], [0.578, 2.575, 9.872], [4.254, 0.562, 13.616], [3.854, 0.487, 10.791], [8.358, 1.677, 8.615], [8.595, 7.397, 7.908], [8.01, 4.345, 7.72], [4.801, 6.088, 10.367], [7.079, 8.586, 5.955], [0.077, 1.496, 10.97], [4.397, 6.359, 8.832], [4.321, 5.8, 7.335], [4.744, 7.905, 12.713], [3.428, 0.021, 12.287], [8.87, 8.548, 10.384], [7.415, 5.811, 12.562], [7.609, 5.142, 11.039], [0.946, 1.65, 8.597], [9.312, 7.299, 9.403], [2.76, 8.645, 8.366], [6.011, 1.443, 9.884], [3.779, 0.695, 15.179], [8.089, 6.135, 5.729], [7.242, 4.876, 6.376], [7.645, 10.44, 11.921], [4.401, 1.771, 9.947], [3.53, 8.933, 12.419], [6.336, 0.711, 5.473], [5.176, 7.401, 11.234], [3.509, 5.408, 11.077], [6.229, 2.314, 7.512], [4.122, 6.694, 13.581], [5.188, 0.934, 15.938], [0.662, 1.818, 6.986], [0.393, 9.435, 6.379], [3.767, 2.085, 8.447], [6.037, 2.273, 5.915], [2.039, 2.406, 6.41], [8.977, 3.139, 8.184], [6.831, 1.205, 8.513], [0.728, 0.116, 11.519], [0.237, 0.528, 6.08], [6.647, 10.227, 7.892], [4.456, 2.57, 5.774], [3.451, 2.866, 7.029], [8.694, 9.24, 11.865], [1.895, 8.942, 5.937], [2.956, 3.922, 11.384], [9.952, 2.892, 6.901], [6.951, 3.549, 5.403], [3.434, 4.455, 7.312], [9.718, 8.455, 5.786], [8.378, 7.651, 6.321], [4.242, 2.991, 10.984], [1.802, 3.489, 10.335], [3.227, 8.516, 6.792], [10.14, 9.803, 12.337], [2.394, 3.706, 12.86], [1.919, 0.52, 12.534], [3.613, 6.975, 6.465], [2.978, 9.955, 15.902], [6.164, 5.232, 10.307], [6.135, 9.835, 6.394], [8.732, 6.001, 10.202], [0.512, 7.299, 9.23], [6.763, 2.27, 13.944], [0.296, 9.447, 7.992], [5.799, 5.492, 6.769], [3.739, 5.956, 14.936], [1.348, 9.639, 10.378], [1.488, 0.116, 23.067], [5.323, 8.871, 22.588], [8.976, 6.226, 20.216], [0.12, 0.12, 24.54], [4.971, 10.303, 18.509], [9.325, 1.866, 24.167], [1.488, 7.117, 23.066], [9.325, 8.865, 24.17], [7.275, 1.406, 18.318], [9.186, 3.047, 20.168], [0.901, 1.998, 18.557], [6.597, 5.774, 15.163], [5.368, 7.12, 24.546], [7.134, 5.568, 20.1], [8.18, 0.116, 24.596], [1.429, 0.758, 16.971], [2.6, 1.866, 22.784], [0.207, 5.382, 20.498], [2.298, 7.544, 18.15], [9.117, 0.448, 20.464], [0.121, 7.119, 24.541], [8.18, 3.617, 24.594], [4.072, 8.865, 24.171], [6.737, 7.117, 23.072], [5.188, 7.67, 18.572], [0.073, 5.372, 22.583], [5.478, 8.931, 20.161], [7.848, 1.867, 22.784], [10.238, 6.934, 16.953], [1.335, 0.097, 20.94], [3.792, 8.848, 17.546], [1.488, 3.617, 23.067], [6.209, 7.006, 16.891], [8.179, 7.116, 24.597], [5.368, 0.118, 24.545], [7.849, 5.368, 22.783], [0.919, 4.99, 18.683], [7.506, 1.897, 20.305], [7.851, 8.866, 22.784], [5.369, 3.618, 24.546], [4.072, 5.366, 24.172], [5.954, 8.529, 13.567], [10.469, 9.986, 16.734], [4.073, 1.865, 24.173], [9.304, 8.584, 17.358], [6.948, 5.679, 18.197], [0.074, 8.871, 22.584], [5.322, 5.371, 22.589], [1.277, 7.004, 20.892], [0.12, 3.618, 24.539], [2.928, 3.617, 24.594], [3.363, 2.04, 18.124], [3.602, 8.792, 20.319], [0.194, 1.762, 20.438], [6.879, 3.768, 20.934], [6.737, 0.116, 23.073], [6.783, 10.393, 20.902], [3.626, 4.414, 19.41], [1.367, 3.53, 20.735], [2.928, 0.116, 24.595], [1.483, 6.139, 17.085], [0.073, 1.871, 22.582], [2.601, 8.867, 22.78], [8.106, 3.383, 15.892], [9.324, 5.366, 24.169], [6.736, 3.617, 23.072], [5.322, 1.872, 22.588], [1.682, 8.86, 19.958], [9.363, 5.862, 14.477], [2.927, 7.116, 24.594], [8.615, 8.998, 20.484], [2.6, 5.367, 22.782], [5.576, 3.172, 17.133], [7.914, 3.599, 11.232], [4.185, 6.664, 16.333], [2.373, 3.499, 18.703], [0.034, 2.037, 15.85], [2.25, 4.099, 16.948], [7.865, 7.917, 15.814], [7.725, 8.786, 18.739], [5.389, 2.161, 19.777], [4.2, 4.383, 14.851], [5.461, 1.651, 18.105], [6.14, 3.634, 15.249], [8.504, 8.13, 13.07], [2.26, 3.678, 14.77], [5.493, 8.866, 16.315], [8.886, 1.981, 15.119], [10.196, 8.691, 19.287], [7.648, 1.942, 12.211], [2.094, 5.829, 15.094], [8.15, 0.365, 15.481], [6.744, 7.416, 20.913], [7.945, 6.7, 14.118], [9.326, 2.156, 13.402], [6.422, 9.889, 14.96], [2.629, 1.808, 15.423], [2.217, 10.026, 18.351]]}, "structure_after_r2SCAN": {"cell_angstrom": [10.5, 10.5, 30.0], "elements": "O O Si Si O O O O O Si O O O Si Si Si O O Si O Si O O Si O Si O Si O O O O O O O Si Si O Si O Si Si Si O O O Si Si O Si O O O O Si O O Si O O O O O O Si O O O O O Si O Hf O O O O Hf Hf Hf O O O O O Hf O Hf O Hf O O O O Hf Hf O O Hf O O O Hf Hf Hf O O O O Hf O O Hf O O Hf Hf O O O O O O O O Hf O Hf O O O O Hf O O O Hf Hf O Hf O O Hf O O O O W O O O O O O W Sc O Sc O W O Sc O O O W O Sc O O", "tags": "01011100010100111110101100111011011000000010000101000001101110110101001122121222111121212111222212121112122211222112112212211112111212212221121211111111111111111111111111", "positions_angstrom": [[4.548, 9.423, 6.445], [9.928, 3.596, 9.4], [1.286, 8.733, 9.054], [0.632, 2.627, 9.843], [4.41, 0.508, 13.469], [3.847, 0.456, 10.702], [8.358, 1.677, 8.615], [8.595, 7.397, 7.908], [8.01, 4.345, 7.72], [4.872, 6.053, 10.325], [7.079, 8.586, 5.955], [0.243, 1.567, 10.997], [4.397, 6.359, 8.832], [4.321, 5.8, 7.335], [4.876, 7.862, 12.613], [3.508, -0.046, 12.204], [8.907, 8.598, 10.314], [7.397, 5.76, 12.461], [7.634, 5.105, 10.952], [0.946, 1.65, 8.597], [9.326, 7.31, 9.385], [2.76, 8.645, 8.366], [6.024, 1.445, 9.888], [3.909, 0.653, 15.022], [8.089, 6.135, 5.729], [7.242, 4.876, 6.376], [7.651, 10.401, 11.924], [4.412, 1.766, 9.927], [3.649, 8.874, 12.319], [6.336, 0.711, 5.473], [5.316, 7.372, 11.137], [3.591, 5.405, 11.074], [6.229, 2.314, 7.512], [4.246, 6.651, 13.458], [5.3, 0.885, 15.808], [0.662, 1.818, 6.986], [0.393, 9.435, 6.379], [3.767, 2.085, 8.447], [6.037, 2.273, 5.915], [2.039, 2.406, 6.41], [8.977, 3.139, 8.184], [6.831, 1.205, 8.513], [0.797, 0.14, 11.516], [0.237, 0.528, 6.08], [6.647, 10.227, 7.892], [4.456, 2.57, 5.774], [3.451, 2.866, 7.029], [8.746, 9.248, 11.806], [1.895, 8.942, 5.937], [2.974, 3.938, 11.31], [9.952, 2.892, 6.901], [6.951, 3.549, 5.403], [3.434, 4.455, 7.312], [9.718, 8.455, 5.786], [8.378, 7.651, 6.321], [4.245, 2.96, 10.986], [1.867, 3.58, 10.184], [3.227, 8.516, 6.792], [10.153, 9.88, 12.304], [2.328, 3.693, 12.738], [2.009, 0.427, 12.546], [3.613, 6.975, 6.465], [3.1, 9.909, 15.713], [6.198, 5.153, 10.196], [6.135, 9.835, 6.394], [8.749, 6.014, 10.176], [0.512, 7.299, 9.23], [6.838, 2.256, 13.855], [0.296, 9.447, 7.992], [5.799, 5.492, 6.769], [3.841, 5.898, 14.792], [1.366, 9.642, 10.37], [1.565, 0.06, 22.814], [5.4, 8.814, 22.335], [9.039, 6.185, 19.984], [0.197, 0.064, 24.287], [5.036, 10.249, 18.338], [9.402, 1.809, 23.914], [1.564, 7.06, 22.813], [9.402, 8.808, 23.917], [7.346, 1.357, 18.08], [9.268, 3.008, 19.934], [0.982, 1.946, 18.334], [6.691, 5.748, 15.046], [5.445, 7.063, 24.293], [7.195, 5.518, 19.891], [8.257, 0.059, 24.342], [1.545, 0.714, 16.758], [2.677, 1.81, 22.53], [0.251, 5.314, 20.259], [2.357, 7.49, 17.934], [9.19, 0.386, 20.183], [0.198, 7.062, 24.287], [8.257, 3.56, 24.341], [4.149, 8.808, 23.918], [6.814, 7.06, 22.819], [5.258, 7.612, 18.402], [0.15, 5.316, 22.33], [5.519, 8.885, 19.978], [7.925, 1.81, 22.53], [10.302, 6.887, 16.727], [1.41, 0.052, 20.701], [3.867, 8.795, 17.376], [1.564, 3.56, 22.813], [6.314, 6.992, 16.747], [8.256, 7.059, 24.344], [5.445, 0.062, 24.291], [7.926, 5.311, 22.53], [0.995, 4.932, 18.462], [7.586, 1.844, 20.063], [7.928, 8.809, 22.531], [5.446, 3.562, 24.293], [4.149, 5.309, 23.919], [6.106, 8.446, 13.455], [10.605, 9.937, 16.476], [4.15, 1.808, 23.92], [9.417, 8.562, 17.112], [7.057, 5.617, 17.996], [0.15, 8.814, 22.33], [5.399, 5.314, 22.336], [1.33, 6.93, 20.646], [0.197, 3.561, 24.285], [3.004, 3.561, 24.341], [3.434, 1.976, 17.944], [3.645, 8.719, 20.065], [0.255, 1.698, 20.194], [6.964, 3.709, 20.698], [6.814, 0.059, 22.819], [6.867, 10.338, 20.659], [3.718, 4.357, 19.217], [1.453, 3.468, 20.499], [3.005, 0.059, 24.342], [1.543, 6.094, 16.884], [0.15, 1.815, 22.328], [2.678, 8.81, 22.527], [8.21, 3.373, 15.779], [9.401, 5.31, 23.915], [6.813, 3.56, 22.819], [5.398, 1.815, 22.335], [1.726, 8.804, 19.74], [9.428, 5.789, 14.294], [3.004, 7.06, 24.34], [8.649, 8.929, 20.21], [2.677, 5.31, 22.528], [5.616, 3.152, 16.981], [7.959, 3.567, 11.13], [4.306, 6.599, 16.181], [2.46, 3.443, 18.516], [0.161, 2.036, 15.669], [2.357, 4.057, 16.762], [7.956, 7.904, 15.614], [7.796, 8.717, 18.445], [5.477, 2.082, 19.583], [4.282, 4.326, 14.675], [5.53, 1.594, 17.898], [6.237, 3.644, 15.134], [8.641, 8.054, 12.924], [2.313, 3.629, 14.646], [5.582, 8.83, 16.152], [8.986, 1.978, 14.996], [10.258, 8.644, 19.043], [7.683, 1.922, 12.128], [2.196, 5.795, 14.925], [8.263, 0.354, 15.366], [6.844, 7.388, 20.672], [8.016, 6.66, 13.973], [9.376, 2.169, 13.272], [6.558, 9.842, 14.832], [2.767, 1.768, 15.24], [2.282, 9.972, 18.141]]}, "run_times": ["melt and quench of 2 cells with the learned potential PET-MAD, 64 runs (170 atoms): 4,254 to 5,451 s each on 4 vCPUs (AMD EPYC).", "r²SCAN relaxation, 128 runs (170 atoms): 150 to 1,060 s each on 16 vCPUs (AMD EPYC, Intel Xeon).", "HSE06 single point, 4 runs (170 atoms): 448 to 1,343 s each on 16 vCPUs (AMD EPYC, Intel Xeon)."]}